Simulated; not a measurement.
{"formula": "Mg3As2", "space_group": "R-3c", "property": "band gap", "method": {"name": "HSE06, without phonons or spin–orbit coupling, but for the values that name the coupling", "program": "dft", "known_error": "In our tests on 150 semiconductors to which it gave 1 to 4 eV, HSE06 missed the measured gap by 0.3 eV on average, and was up to about 1 eV too narrow in ionic ones."}, "caution": "The crystal's structure or ground state is in some doubt; see the notes after the results.", "values": {"band_gap_eV": 1.52, "gap_type": "direct", "valence_top_at": "Γ", "conduction_bottom_at": "Γ", "least_direct_gap_eV": 1.52, "band_gap_with_spin_orbit_eV": 1.49}, "measured": ["Measured on Mg3As2 (cubic, Ia-3): band gap 2.6 eV."], "structure": {"cell": {"a": 6.82, "c": 16.783}, "sites": [["Mg", "18e", 0.277, 0, 0.25], ["As", "12c", 0, 0, 0.1326]], "relaxed_in": "r²SCAN", "starting_structure": "a calculated one from the Open Quantum Materials Database"}, "ground_state": {"method": "r²SCAN", "program": "dft", "energy_above_hull_meV_per_atom": 69, "band_gap_eV": 1.39, "magnetic_order": "none"}, "notes_on_the_results": {"notes": ["The gap with spin–orbit coupling is HSE06's, less the 0.03 eV that the coupling takes from the gap in r²SCAN on this structure.", "The remaining notes are on the crystal's structure and ground state.", "The crystal lies 69 meV per atom above another structure of this formula, a measured one (COD 1011347) in space group Ia-3."]}, "run_times": {"this_property": ["HSE06 single point with band energies (10 atoms, 4×4×4 k-mesh, bands at 2 k-points): 25 s on 16 vCPUs (AMD EPYC).", "r²SCAN+SOC single point with band energies (10 atoms, 50 k-points, with a search for the band edges over many further k-points): 9 s on 16 vCPUs (AMD EPYC).", "Together these used 9.1 vCPU-minutes.", "Of these, the runs added for a study of the band edges with spin–orbit coupling (methods run: r²SCAN+SOC) used 2.4 vCPU-minutes.", "A calculation may also rest on runs that weren't added for it."]}}